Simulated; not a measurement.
{"formula": "BaMo2O2(P2O7)2", "space_group": "P2_1/c", "property": "surface energy and band edges", "of": {"face": "(1 0 -2)", "termination": "O (out of 3 O), with 2 O (out of 3 O) at 0.71 Å and P at 1.50 Å beneath it as cut"}, "method": {"name": "r²SCAN+U (U = 2.7 eV on Mo) on a slab, with HSE06 for the band edges that are marked so", "program": "dft", "known_error": "Magnets with a gap are untested, and on ten faces of other crystals ionisation energies were on average 0.8 eV too low in r²SCAN and 0.4 eV off in HSE06, and up to 1.7 and 1.1 too low. No slab in those tests had a U."}, "notes": ["The slab was started in the crystal's magnetic order, and no other was tried at the face.", "The band edges are the crystal's own, and leave out the face's states in the gap.", "The moments are sizes, for each element's outermost atoms, however deep those lie. Each is within a sphere whose radius is about 0.4 of its atom's shortest bond, so a change in that bond at the face changes the value by that alone.", "The cut isn't flat, but goes round some atoms.", "The cut breaks 5.9 Ba–O (2.62 to 3.15 Å) and 2.9 Mo–O (2.11 Å) bonds per nm², for the two new faces together.", "The slab is bare and stoichiometric. A learned potential (PET-OMat) chose its cut and starting positions, from which r²SCAN+U relaxed it, with its middle held. A reconstruction may have been missed.", "The remaining notes are on the crystal's structure and ground state.", "A real form can lie above another if it is made at high pressure or temperature. DFT can also misrank two forms, as r²SCAN puts rutile above anatase, and hcp Co above bcc.", "The gap in r²SCAN+U may be too narrow, but a U on Mo or W can also open a gap in a crystal that is really a metal.", "r²SCAN+U can choose the wrong magnetic order, or give one to a crystal that really has none.", "A U can give moments to a compound with one d electron that really has none, as it does the metal SrVO₃, and VO₂, whose ions really pair."], "caution": "Some of these results are doubtful; see the notes after them.", "values": {"surface_energy_J_per_m2": 0.58, "ionisation_energy_eV": 8.76, "electron_affinity_eV": 5.96, "ionisation_energy_hse06_eV": 8.94, "electron_affinity_hse06_eV": 5.64, "gap_at_face_eV": 2.21, "filled_surface_states_above_valence_top_eV": 0.6, "tensile_surface_stress_averaged_over_directions_N_per_m": -0.3, "outer_atoms_move_out_from_slab_middle_A": {"O": -0.09}, "moment_within_spheres_of_topmost_atoms_μB": {"Mo": 0.41}, "their_moment_within_spheres_in_the_crystal_μB": {"Mo": 0.43}}, "structure": {"cell": {"a": 6.482, "b": 12.419, "c": 9.184, "beta": 123.85}, "sites": [["Ba", "2a", 0, 0, 0], ["Mo", "4e", 0.4601, 0.1895, 0.6601], ["P", "4e", 0.1238, 0.6931, 0.9338], ["P", "4e", 0.3447, 0.5556, 0.2499], ["O", "4e", 0.1547, 0.211, 0.6627], ["O", "4e", 0.1802, 0.5297, 0.3086], ["O", "4e", 0.1824, 0.5863, 0.0459], ["O", "4e", 0.1884, 0.6719, 0.8001], ["O", "4e", 0.2753, 0.7165, 0.5594], ["O", "4e", 0.326, 0.1542, 0.4516], ["O", "4e", 0.4664, 0.1474, 0.1517], ["O", "4e", 0.4938, 0.5387, 0.7419]], "relaxed_in": "r²SCAN+U (U = 2.7 eV on Mo)", "starting_structure": "a measured one from the Crystallography Open Database", "slab": {"atoms": 230, "thickness_A": 22.6, "surface_cell": {"a": 10.94, "b": 12.42, "gamma": 90.0}}}, "ground_state": {"method": "r²SCAN+U", "program": "dft", "energy_above_hull_meV_per_atom": 6, "magnetic_order": "antiferromagnetic", "kind_of_order_is_decided_in_this_method": false}, "notes_on_the_results": {"notes": ["Those differ slightly, which adds to the error of any difference between the runs, and can by itself fail a check.", "Relaxing moves O atoms by up to 1.1 Å, so the values are of a face that has rearranged, and may no longer end as it was cut.", "In HSE06 the crystal and the slab may have their open shells in different states, so its band edges are less sure.", "In the slab's middle, the orbitals that have a U started from the crystal's own filling. Near its faces they went on from a thinner slab's, which had started from that too. The free atoms were slightly shaken. Some or all of the outer Mo ions ended in another filling than the crystal's. The outer ions' other fillings weren't searched, and one may lie lower.", "The remaining notes are on the crystal's structure and ground state.", "The crystal lies 6 meV per atom above another structure of this formula, one from the Materials Project in space group P2_1/c too but with its atoms arranged differently.", "The magnetic order is undecided, since the lowest states are too close to rank with confidence.", "The gap depends on the order: in r²SCAN+U and on the same k-points, another state, with a net moment of 1.0 μB per formula unit, has a gap that is 0.06 eV narrower."]}, "run_times": {"this_property": ["The learned potential PET-OMat, first guess at the structure, which DFT may not use (46 atoms): 22 s on 4 vCPUs (AMD EPYC).", "The learned potential PET-OMat, screening and relaxations of candidate slabs, 4 runs: from 5.0 min (at most 96 atoms, 1 face) to 17 min (at most 96 atoms, 6 faces) on 16 vCPUs (AMD EPYC), summing to 44 min.", "r²SCAN+U relaxation in a fixed cell, 9 runs (spin-polarised): from 73 s (46 atoms, 24 k-points, 7 steps) to 12 min (230 atoms, 4 k-points, cell with vacuum, 8 steps) on 16 vCPUs (AMD EPYC), summing to 45 min.", "r²SCAN+U single point, 16 runs (spin-polarised): from 24 s (46 atoms, 4 k-points, cell with vacuum) to 19 min (92 atoms, 63 k-points, cell with vacuum) on 16 vCPUs (AMD EPYC), summing to 55 min.", "r²SCAN+U single point (138 atoms, 45 k-points, spin-polarised, cell with vacuum): 25 min on 32 vCPUs (AMD EPYC).", "r²SCAN+U single point with band energies, 4 runs (spin-polarised): from 22 s (46 atoms, 12 k-points, bands at 1 k-point) to 19 min (230 atoms, 4 k-points, bands at 14 k-points, cell with vacuum) on 16 vCPUs (AMD EPYC), summing to 31 min.", "HSE06 single point with band energies, 2 runs (46 atoms, 12 k-points, bands at 4 k-points, spin-polarised): 92 s to 1.9 min each on 32 vCPUs (AMD EPYC).", "PBEsol+U single point, 2 runs (46 atoms, 6 k-points, spin-polarised): 33 to 45 s each on 4 vCPUs (AMD EPYC).", "PBEsol+U search for the lowest filling of the orbitals (46 atoms, 6 k-points, spin-polarised, light settings): 88 s on 4 vCPUs (AMD EPYC).", "HSE06 single point, 2 runs (2 k-points, spin-polarised, cell with vacuum): 28 min (92 atoms) and 2.1 h (138 atoms) on 32 vCPUs.", "HSE06 single point (46 atoms, 4 k-points, spin-polarised, cell with vacuum): 23 min on 16 vCPUs (AMD EPYC).", "r²SCAN+U single point (138 atoms, 8 k-points, spin-polarised, cell with vacuum): 18 min on 32 vCPUs (AMD EPYC).", "Together these used 159 vCPU-hours.", "These runs were for 5 cuts of its faces together."]}}